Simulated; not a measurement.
{"formula": "V4MoCr3", "space_group": "Pmmm", "property": "Bader charges", "method": {"name": "r²SCAN, with Bader's analysis of the density", "program": "our DFT code", "known_error": "In our tests on over 100 crystals, our DFT code's and VASP's mean charges of an element differed by 0.01 e in the median, and by about 0.3 e at most, in perchlorates, where our DFT code's match a calculation with all the electrons."}, "notes": ["Sites are numbered by element in the order of the structure's list, and are given only where an element's atoms differ by 0.05 e or more.", "A Bader charge is not an oxidation state: in a salt it's usually smaller, and in an alloy it also counts how the atoms share the space.", "Our own script averages the atoms' charges, and gives any maximum of the density on a bond between two like atoms of a non-metal or metalloid to those atoms.", "Electrons between the atoms, as in an electride, count as an atom's unless the density has a maximum there.", "The remaining notes are on the crystal's structure and ground state.", "r²SCAN puts the magnetic metals Cr, Fe and Co too low in energy beside many of their compounds, so one that has been made can seem unstable, most of all where that element is among its competing phases.", "r²SCAN can give a metal moments that are too large, or that the real one lacks, and can choose the wrong order."], "values": {"mean_charges_e": {"V": 0.5, "Mo": -0.85, "Cr": -0.39}, "charges_of_unlike_sites_e": {"V1": 0.55, "V2": 0.46, "V3": 0.5, "Cr1": -0.43, "Cr2": -0.36}, "mean_basin_volumes_Å3": {"V": 11.3, "Mo": 18.1, "Cr": 13.9}}, "structure": {"cell": {"a": 2.97, "b": 4.187, "c": 8.454}, "sites": [["V", "1a", 0, 0, 0], ["V", "1c", 0, 0, 0.5], ["V", "2r", 0, 0.5, 0.2582], ["Mo", "1f", 0.5, 0.5, 0], ["Cr", "1h", 0.5, 0.5, 0.5], ["Cr", "2s", 0.5, 0, 0.2578]], "relaxed_in": "r²SCAN", "starting_structure": "a calculated one from the Alexandria database"}, "ground_state": {"method": "r²SCAN", "program": "our DFT code", "energy_above_hull_meV_per_atom": 56, "magnetic_order": "ferrimagnetic"}, "run_times": {"this_property": ["Our DFT code, r²SCAN single point with Bader charges (8 atoms, 840 k-points, spin-polarised): 48 s on 16 vCPUs (AMD EPYC)."]}}